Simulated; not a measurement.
{"material": "amorphous SiO₂/largely crystalline HfO₂ with an oxide layer of 75% Zr and 25% La", "family": "dipole layers between amorphous silica and largely crystalline hafnia", "design": {"dopant": "La", "codopant": "Zr", "share": 75}, "added_cations_1e14_per_cm2": {"La": 1.81, "Zr": 5.44}, "method": "Learned potentials made this structure. NEP89 quenched the two films, and PET-MAD relaxed them, and then, with every mass set to 25 u, melted the middle of the stack at 5000 K, held it at 3200 K for 4.5 ps, cooled it to 1400 K in 9 ps and then to 100 K, and relaxed it. r²SCAN at 500 eV (PAW, Γ point, dipole correction) then relaxed it for up to 12 steps, towards 0.12 eV/Å. Atoms tagged 0 stayed where the potentials put them, and those tagged 2 moved as one body. The undoped stacks' and crystalline oxides' values were calculated beforehand in the DFT code, with the same PAW files. A threshold shift is the vacuum step of a blank, which is the same stack with a layer of HfO₂, less this stack's.", "check_against_measurements": "This method missed its check: for six elements, differences between mean shifts were 0.32 V off, where 0.25 was allowed and predicting no change gives 0.44. That supports a large change's direction, and not its size. The other quantities are unchecked. No measured shift was compared for Zr.", "limits": "There is no silicon channel, gate metal or fixed charge, and the layer was put at the interface by hand. The potentials have no explicit long-range electrostatics. PET-MAD's energies favour large dipoles more than r²SCAN's do, so it probably exaggerates differences between layers. The slab's free faces can set its gap. The melt's height is fixed by an assumed volume for each oxide, which the added thickness mostly repeats.", "note": "This is one small glass. Its step scatters from glass to glass by 0.6 to 1.2 V, depending on the layer, so only the mean of many is a prediction. A state's shares are as the DFT code divides it among the atoms, and another division would give other shares.", "zero_of_the_shifts": "The blank only adds HfO₂ to HfO₂, which should shift nothing, yet its vacuum step lies 0.26 ± 0.05 V from that of the stack with no layer, for an unknown cause. So the zero of these shifts is unsure by about that much, and those from the blank were mostly more negative than the measured ones. This layer's mean shift is negative from the blank and positive from the stack with no layer, so the calculation doesn't show which way it moves a threshold.", "threshold_shift_of_all_cells_V": {"mean": -0.254, "standard_error": 0.067, "cells": 128, "mean_from_the_stack_with_no_layer": 0.01}, "r2SCAN": {"vacuum_step_hafnia_less_silica_eV": -2.81, "slab_gap_eV": 1.508, "highest_filled_state_shares": {"Si": 0.06, "O": 0.94, "Hf": 0.0, "Zr": 0.0, "La": 0.0}, "lowest_empty_state_shares": {"Si": 0.0, "O": 0.38, "Hf": 0.39, "Zr": 0.22, "La": 0.01}, "threshold_shift_V": 1.027, "largest_force_left_eV_per_angstrom": 0.08, "dopants": {"La": {"effective_coordination_number": 4.29, "oxygen_bond_angstrom": 2.379, "share_of_its_oxygens_on_Si": 0.22, "share_of_its_oxygens_on_Hf": 0.56}, "Zr": {"effective_coordination_number": 4.51, "oxygen_bond_angstrom": 2.038, "share_of_its_oxygens_on_Si": 0.43, "share_of_its_oxygens_on_Hf": 0.39}}, "Si_O_Si_bridges": 42, "oxygens_on_one_Si": 12, "O_O_bonds": 0}, "structure_from_the_learned_potentials": {"cell_angstrom": [10.5, 10.5, 29.0], "elements": "Si Si Si O O Si O Si O O O O O Si O Si O Si O O O Si O O Si O O O O O Si Si Si O Si Si O Si O O O O Si O Si O O O O O Si Si O O O Si Si O O O Si O O Si O O O O O O O O O O Hf O Hf Hf Hf O O Hf O O O O O O Hf Hf O Hf Hf O O Hf Hf O O Hf Hf Hf O O O Hf O Hf O Hf Hf O O O O O Hf O O Hf O O O O O O O O O O Hf O O O O O Hf O O Hf O O O Hf O Zr O Zr O O La O Zr O O O Zr O Zr O O O O O Zr La O", "tags": "01111111100001010101110111110010001100111110011111000000000100001001011121112222112112211221212212122121211122121112112211112121121122212122222111111111111111111111111", "positions_angstrom": [[6.223, 4.49, 6.5], [5.529, 4.296, 9.408], [6.656, 2.012, 11.403], [0.352, 1.982, 12.598], [8.945, 7.939, 13.208], [2.426, 4.536, 10.183], [1.214, 4.862, 9.163], [1.904, 5.956, 12.952], [2.394, 5.598, 11.451], [4.187, 0.811, 5.85], [7.568, 8.087, 5.952], [6.368, 3.982, 8.028], [7.666, 4.291, 5.752], [7.949, 6.786, 12.516], [9.73, 7.758, 7.433], [1.63, 1.744, 11.583], [4.166, 2.169, 8.044], [4.272, 0.882, 13.093], [9.373, 4.705, 7.687], [7.874, 2.707, 12.222], [6.871, 6.405, 13.701], [4.199, 9.467, 11.073], [4.89, 8.663, 6.305], [3.042, 6.097, 14.068], [10.438, 8.495, 12.773], [3.882, 4.472, 9.477], [5.987, 5.761, 9.928], [7.215, 0.69, 10.644], [3.679, 10.112, 8.143], [10.27, 10.38, 7.16], [7.674, 0.483, 9.013], [9.988, 9.17, 8.174], [6.169, 7.696, 6.76], [6.127, 0.39, 8.325], [6.287, 7.344, 9.925], [0.881, 3.953, 14.945], [9.416, 6.224, 5.403], [9.2, 7.764, 5.898], [9.766, 3.577, 10.16], [2.086, 3.104, 10.888], [5.11, 8.288, 10.527], [1.273, 0.64, 10.473], [1.272, 9.524, 10.318], [8.571, 9.499, 8.851], [10.389, 3.931, 8.699], [7.437, 7.432, 11.109], [8.491, 1.707, 8.497], [5.943, 3.092, 10.414], [0.054, 8.941, 11.235], [0.232, 9.717, 13.784], [9.216, 4.729, 6.057], [3.746, 9.859, 6.523], [6.428, 7.874, 8.384], [5.076, 3.48, 5.895], [2.205, 9.547, 5.983], [0.645, 10.102, 5.827], [0.906, 2.618, 6.158], [0.977, 9.071, 8.794], [0.717, 1.18, 5.355], [9.938, 3.187, 14.929], [3.995, 2.358, 6.424], [5.842, 6.102, 6.462], [2.51, 2.918, 6.032], [4.596, 0.791, 8.806], [4.357, 0.47, 10.383], [0.59, 2.769, 7.778], [10.373, 3.712, 5.481], [2.669, 8.972, 10.911], [10.183, 8.895, 5.132], [8.874, 5.487, 12.289], [2.795, 1.256, 12.579], [1.381, 7.729, 15.998], [9.85, 4.657, 22.046], [4.55, 8.479, 20.103], [8.063, 4.961, 18.53], [8.067, 5.421, 16.408], [1.101, 0.522, 22.339], [6.35, 8.43, 23.436], [2.846, 3.184, 23.438], [6.35, 9.904, 22.047], [9.581, 3.482, 17.9], [9.794, 2.139, 19.715], [6.349, 1.932, 21.853], [1.468, 0.447, 16.228], [2.821, 6.035, 18.063], [4.598, 1.887, 23.811], [1.099, 1.892, 23.811], [4.691, 0.816, 20.138], [6.518, 2.194, 19.606], [9.849, 3.186, 23.438], [2.851, 9.907, 22.052], [9.931, 7.443, 19.774], [6.346, 3.182, 23.438], [9.913, 6.075, 18.215], [1.1, 7.14, 23.812], [9.852, 8.435, 23.44], [4.412, 9.972, 18.666], [2.85, 1.934, 21.853], [8.214, 8.592, 19.817], [4.599, 0.52, 22.338], [4.597, 5.768, 22.331], [8.269, 9.949, 18.232], [6.352, 7.18, 21.849], [4.441, 5.947, 20.137], [8.095, 1.887, 23.809], [1.103, 10.025, 18.566], [8.17, 6.11, 20.208], [2.875, 2.293, 19.77], [8.1, 7.137, 23.805], [1.099, 5.773, 22.335], [6.39, 7.62, 19.798], [1.095, 4.334, 23.865], [1.078, 3.327, 19.667], [9.946, 0.763, 18.25], [4.537, 8.196, 15.924], [4.598, 4.328, 23.859], [1.082, 4.802, 18.266], [10.059, 8.73, 18.063], [9.855, 1.936, 21.855], [2.85, 8.432, 23.438], [6.334, 6.22, 18.388], [1.916, 2.703, 15.004], [4.211, 0.96, 14.695], [8.082, 0.81, 20.167], [8.098, 4.33, 23.861], [4.659, 3.291, 19.79], [9.852, 9.907, 22.051], [8.01, 9.008, 16.443], [8.114, 3.394, 19.979], [6.348, 4.654, 22.046], [2.83, 7.356, 19.76], [2.736, 0.863, 18.377], [4.601, 7.135, 23.805], [2.848, 7.184, 21.851], [9.86, 7.186, 21.852], [2.805, 8.8, 18.236], [8.098, 5.769, 22.334], [1.067, 0.812, 20.225], [2.846, 4.656, 22.05], [8.099, 0.518, 22.338], [4.602, 9.577, 23.863], [8.098, 9.579, 23.864], [1.102, 9.582, 23.868], [4.691, 4.827, 18.388], [6.899, 3.244, 15.166], [0.283, 1.025, 14.648], [4.544, 9.808, 12.649], [3.102, 6.863, 15.967], [1.146, 5.996, 20.094], [7.368, 1.314, 17.764], [9.708, 7.433, 16.003], [0.908, 4.692, 13.46], [8.329, 2.55, 16.352], [1.074, 4.969, 16.176], [2.969, 3.368, 17.81], [0.947, 7.255, 13.012], [6.477, 5.148, 15.283], [5.55, 1.711, 12.577], [3.111, 1.619, 16.4], [1.107, 8.592, 20.068], [6.262, 9.243, 18.386], [8.982, 0.912, 15.434], [4.815, 0.627, 17.046], [6.465, 3.694, 18.051], [9.541, 3.644, 12.067], [5.983, 9.763, 15.532], [4.748, 5.257, 16.3]]}, "structure_after_r2SCAN": {"cell_angstrom": [10.5, 10.5, 29.0], "elements": "Si Si Si O O Si O Si O O O O O Si O Si O Si O O O Si O O Si O O O O O Si Si Si O Si Si O Si O O O O Si O Si O O O O O Si Si O O O Si Si O O O Si O O Si O O O O O O O O O O Hf O Hf Hf Hf O O Hf O O O O O O Hf Hf O Hf Hf O O Hf Hf O O Hf Hf Hf O O O Hf O Hf O Hf Hf O O O O O Hf O O Hf O O O O O O O O O O Hf O O O O O Hf O O Hf O O O Hf O Zr O Zr O O La O Zr O O O Zr O Zr O O O O O Zr La O", "tags": "01111111100001010101110111110010001100111110011111000000000100001001011121112222112112211221212212122121211122121112112211112121121122212122222111111111111111111111111", "positions_angstrom": [[6.223, 4.49, 6.5], [5.557, 4.325, 9.387], [6.698, 2.021, 11.314], [0.426, 2.037, 12.414], [9.032, 8.104, 13.061], [2.482, 4.662, 10.006], [1.234, 4.902, 9.027], [2.042, 6.17, 12.665], [2.504, 5.835, 11.165], [4.187, 0.811, 5.85], [7.568, 8.087, 5.952], [6.368, 3.982, 8.028], [7.666, 4.291, 5.752], [8.031, 6.946, 12.398], [9.73, 7.758, 7.433], [1.714, 1.88, 11.394], [4.166, 2.169, 8.044], [4.29, 0.918, 12.912], [9.373, 4.705, 7.687], [7.913, 2.739, 12.116], [6.89, 6.722, 13.549], [4.223, 9.442, 11.031], [4.89, 8.663, 6.305], [3.217, 6.384, 13.733], [10.514, 8.681, 12.643], [3.934, 4.575, 9.303], [6.073, 5.747, 9.988], [7.182, 0.632, 10.652], [3.679, 10.112, 8.143], [10.27, 10.38, 7.16], [7.692, 0.502, 9.015], [9.988, 9.17, 8.174], [6.169, 7.696, 6.76], [6.127, 0.39, 8.325], [6.317, 7.34, 9.902], [1.023, 4.155, 14.648], [9.416, 6.224, 5.403], [9.2, 7.764, 5.898], [9.875, 3.679, 10.213], [2.234, 3.269, 10.826], [5.104, 8.218, 10.548], [1.452, 0.808, 10.226], [1.339, 9.688, 10.222], [8.571, 9.499, 8.851], [10.389, 3.931, 8.699], [7.546, 7.532, 10.976], [8.5, 1.764, 8.646], [5.893, 3.095, 10.392], [0.077, 9.319, 11.191], [0.32, 9.774, 13.794], [9.216, 4.729, 6.057], [3.746, 9.859, 6.523], [6.428, 7.874, 8.384], [5.076, 3.48, 5.895], [2.205, 9.547, 5.983], [0.645, 10.102, 5.827], [0.906, 2.618, 6.158], [0.977, 9.071, 8.794], [0.717, 1.18, 5.355], [10.035, 3.478, 14.533], [3.995, 2.358, 6.424], [5.842, 6.102, 6.462], [2.51, 2.918, 6.032], [4.596, 0.791, 8.806], [4.387, 0.457, 10.381], [0.59, 2.769, 7.778], [10.373, 3.712, 5.481], [2.665, 9.04, 10.885], [10.183, 8.895, 5.132], [8.885, 5.586, 12.331], [2.813, 1.31, 12.434], [1.61, 7.942, 15.735], [10.111, 4.924, 21.684], [4.807, 8.726, 19.76], [8.312, 5.186, 18.209], [8.306, 5.458, 16.065], [1.362, 0.789, 21.977], [6.611, 8.697, 23.074], [3.107, 3.45, 23.076], [6.611, 10.171, 21.684], [9.831, 3.704, 17.593], [10.028, 2.377, 19.359], [6.61, 2.198, 21.491], [1.652, 0.621, 16.035], [3.056, 6.274, 17.739], [4.859, 2.154, 23.449], [1.36, 2.159, 23.449], [4.974, 1.061, 19.798], [6.752, 2.419, 19.246], [10.11, 3.452, 23.076], [3.112, 10.174, 21.69], [10.174, 7.705, 19.405], [6.607, 3.449, 23.076], [10.13, 6.313, 17.876], [1.361, 7.407, 23.45], [10.114, 8.702, 23.078], [4.682, 10.218, 18.327], [3.111, 2.201, 21.49], [8.467, 8.848, 19.447], [4.86, 0.787, 21.976], [4.858, 6.035, 21.969], [8.512, 10.186, 17.838], [6.614, 7.447, 21.487], [4.719, 6.21, 19.782], [8.356, 2.154, 23.447], [1.345, 10.271, 18.175], [8.406, 6.376, 19.858], [3.099, 2.545, 19.431], [8.361, 7.404, 23.443], [1.36, 6.04, 21.973], [6.642, 7.863, 19.422], [1.356, 4.601, 23.502], [1.308, 3.581, 19.353], [10.186, 0.985, 17.935], [4.778, 8.404, 15.635], [4.859, 4.595, 23.497], [1.313, 5.035, 17.942], [10.296, 8.969, 17.689], [10.116, 2.203, 21.492], [3.111, 8.699, 23.076], [6.59, 6.458, 18.001], [1.992, 2.862, 14.796], [4.215, 1.032, 14.506], [8.33, 1.065, 19.832], [8.359, 4.596, 23.498], [4.896, 3.535, 19.446], [10.113, 10.174, 21.689], [8.226, 9.224, 16.077], [8.338, 3.646, 19.639], [6.61, 4.921, 21.684], [3.08, 7.621, 19.392], [3.005, 1.091, 18.081], [4.862, 7.402, 23.442], [3.109, 7.451, 21.489], [10.121, 7.453, 21.49], [3.078, 9.044, 17.883], [8.359, 6.036, 21.971], [1.325, 1.067, 19.868], [3.107, 4.923, 21.687], [8.36, 0.785, 21.976], [4.863, 9.844, 23.501], [8.359, 9.846, 23.502], [1.363, 9.849, 23.506], [4.92, 5.062, 18.064], [6.995, 3.442, 14.83], [0.449, 1.17, 14.44], [4.561, 9.816, 12.603], [3.326, 7.096, 15.635], [1.39, 6.249, 19.745], [7.617, 1.574, 17.458], [9.945, 7.63, 15.656], [1.135, 4.856, 13.172], [8.459, 2.888, 16.034], [1.234, 5.191, 15.857], [3.169, 3.622, 17.512], [0.993, 7.404, 12.774], [6.622, 5.352, 15.016], [5.62, 1.713, 12.521], [3.304, 1.83, 16.138], [1.358, 8.836, 19.696], [6.519, 9.471, 18.035], [9.171, 1.197, 15.229], [5.086, 0.916, 16.75], [6.697, 3.924, 17.691], [9.55, 3.724, 12.101], [6.192, 9.961, 15.143], [4.892, 5.458, 15.994]]}, "run_times": ["melt and quench of 2 cells with the learned potential PET-MAD, 64 runs (167 atoms): 2,457 to 5,868 s each on 4 vCPUs (AMD EPYC, Intel Xeon).", "r²SCAN relaxation, 128 runs (167 atoms): 83 to 925 s each on 16 vCPUs (AMD EPYC, Intel Xeon).", "HSE06 single point, 4 runs (167 atoms): 431 to 597 s each on 16 vCPUs (AMD EPYC)."]}